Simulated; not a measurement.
{"formula": "Na2Pd(NO3)4", "space_group": "P2_1/c", "property": "Bader charges", "method": {"name": "r²SCAN, with Bader's analysis of the density", "program": "our DFT code", "known_error": "In our tests on over 100 crystals, our DFT code's and VASP's mean charges of an element differed by 0.01 e in the median, and by about 0.3 e at most, in perchlorates, where our DFT code's match a calculation with all the electrons."}, "notes": ["Sites are numbered by element in the order of the structure's list, and are given only where an element's atoms differ by 0.05 e or more.", "A Bader charge is not an oxidation state: in a salt it's usually smaller, and in an alloy it also counts how the atoms share the space.", "Our own script averages the atoms' charges, and gives any maximum of the density on a bond between two like atoms of a non-metal or metalloid to those atoms.", "The remaining notes are on the crystal's structure and ground state.", "In our tests on compounds of Rh, Ir, Pd, Pt or Au with oxygen or a halogen, the gap in r²SCAN was typically 30 to 50% narrower than HSE06's, which may itself be too wide."], "structure": {"cell": {"a": 7.081, "b": 7.836, "c": 8.941, "beta": 92.61}, "sites": [["Na", "4e", 0.276, 0.0654, 0.3813], ["Pd", "2a", 0, 0, 0], ["N", "4e", 0.1444, 0.1029, 0.7206], ["N", "4e", 0.3141, 0.7182, 0.5682], ["O", "4e", 0.0519, 0.5221, 0.1779], ["O", "4e", 0.1484, 0.1462, 0.8619], ["O", "4e", 0.1755, 0.6977, 0.4693], ["O", "4e", 0.237, 0.1931, 0.6389], ["O", "4e", 0.3431, 0.6136, 0.6682], ["O", "4e", 0.4107, 0.6521, 0.0526]], "relaxed_in": "r²SCAN", "starting_structure": "a measured one from the Crystallography Open Database"}, "values": {"mean_charges_e": {"Na": 0.92, "Pd": 1.04, "N": 0.9, "O": -0.54}, "charges_of_unlike_sites_e": {"O1": -0.54, "O2": -0.57, "O3": -0.54, "O4": -0.51, "O5": -0.53, "O6": -0.56}, "mean_basin_volumes_Å3": {"Na": 8.8, "Pd": 16.1, "N": 5.8, "O": 15.1}}, "ground_state": {"method": "r²SCAN", "program": "our DFT code", "energy_above_hull_meV_per_atom": 0, "magnetic_order": "none"}, "notes_on_the_results": {"notes": ["The basins leave out 4% of the cell, where the density is under 0.001 electrons per bohr³."]}, "run_times": {"this_property": ["Our DFT code, r²SCAN single point with Bader charges (38 atoms, 90 k-points): 29 s on 16 vCPUs (AMD EPYC)."]}}